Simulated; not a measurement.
{"material": "amorphous SiO₂/largely crystalline HfO₂ with an oxide layer of 50% Lu and 50% Nb, at 3.6×10¹⁴ cations/cm²", "family": "thinner and thicker dipole layers between amorphous silica and largely crystalline hafnia", "design": {"dopant": "Lu", "codopant": "Nb", "share": 50, "cations": 4}, "added_cations_1e14_per_cm2": {"Lu": 1.81, "Nb": 1.81}, "method": "Learned potentials made this structure. NEP89 quenched the two films, and PET-MAD relaxed them, and then, with every mass set to 25 u, melted the middle of the stack at 5000 K, held it at 3200 K for 4.5 ps, cooled it to 1400 K in 9 ps and then to 100 K, and relaxed it. r²SCAN in our DFT code at 500 eV (PAW, Γ point, dipole correction) then relaxed it for up to 12 steps, towards 0.12 eV/Å. Atoms tagged 0 stayed where the potentials put them, and those tagged 2 moved as one body. The undoped stacks' and crystalline oxides' values were calculated beforehand in our DFT code, with the same PAW files. A threshold shift is the vacuum step of a blank, which is the same stack with a layer of HfO₂, less this stack's. The blank's layer has as many cations as this one. What HSE06 adds to the blank is taken from a blank with eight. No cell was tested for whether bonds still join the silica to the hafnia.", "check_against_measurements": {"summary": "At these doses this method failed its check, on La, Al and Y. With 4 cations their shifts from the blank were 0.165 V off (root mean square), where predicting no shift gives 0.166, and with 12 they were 0.37 V off, against 0.29. From the stack with no layer, which wasn't the check's zero, they were 0.05 and 0.20 V off. At both doses the three came out in the measured order, and differences between them were 0.04 and 0.31 V off, against 0.26 and 0.47 for predicting none. The measured values were interpolated or scaled from other doses. The other elements, and the gap, thickness and energy, are unchecked.", "properties": {}}, "limits": "There is no silicon channel, gate metal or fixed charge, and the layer was put at the interface by hand. The potentials have no explicit long-range electrostatics. PET-MAD's energies favour large dipoles more than r²SCAN's do, so it probably exaggerates differences between layers. The slab's free faces can set its gap. The melt's height is fixed by an assumed volume for each oxide, which the added thickness mostly repeats.", "zero_of_the_shifts": "The blank only adds HfO₂ to HfO₂, which should shift nothing, yet its vacuum step lies 0.21 ± 0.05 V from that of the stack with no layer, for an unknown cause. So the zero of these shifts is unsure by about that much, and those from the blank were mostly more negative than the measured ones. This layer's mean shift is negative from the blank and positive from the stack with no layer, so the calculation doesn't show which way it moves a threshold.", "cells": 127, "threshold_shift_V": {"mean": -0.045, "standard_error": 0.076}, "added_thickness_angstrom": {"mean": 1.471, "standard_error": 0.022}, "slab_gap_r2SCAN_plus_HSE06_opening_eV": {"mean": 4.542, "standard_error": 0.041}, "energy_per_cation_from_crystalline_oxide_eV": {"mean": 0.085, "standard_error": 0.065}, "single_cells_shifts_V": [0.16, -0.33, 2.96, 1.42, 0.84, 0.98, -0.71, 0.16, 0.13, -1.84, -1.28, 0.74, -1.92, -2.16, 0.39, 0.71, 0.34, -1.47, -0.34, -1.91, 0.3, -0.07, -0.84, 1.56, -0.86, -0.71, 0.57, -0.71, -0.62, -0.6, -0.16, -0.31, -0.45, 0.65, -0.38, -0.16, -0.08, -0.07, -0.56, 0.08, 1.6, -1.27, 0.64, 0.38, 0.52, 0.75, 0.14, 0.94, -0.61, 0.72, -2.05, 0.04, 1.34, 0.2, -0.27, -0.87, -0.81, 0.14, -1.63, 0.57, -0.49, 0.07, 0.41, -0.02, 0.78, -1.28, -0.07, 0.58, 0.45, -0.32, -0.23, 0.32, 0.94, 0.58, 0.3, 0.24, 0.92, -0.83, -0.15, 0.04, 0.47, 1.08, -1.19, -0.02, -0.23, 1.98, 0.41, -1.25, 0.11, -0.07, 1.41, -0.48, 0.46, 0.42, -0.37, -0.51, -0.39, -0.16, 0.21, -0.47, -0.7, -0.55, 1.21, 0.05, -0.41, 0.13, 0.62, -0.21, 0.26, -0.21, -0.13, -0.14, -2.64, 0.18, 0.6, 0.13, -0.5, 0.87, 0.02, -0.39, 0.2, 0.25, -1.81, 0.67, -0.74, -0.45, 0.33], "report": "Means over 127 cells, each ± its standard error. Learned potentials melted, quenched and relaxed them, and r²SCAN relaxed their middles further.\nLeft out: 1 because the gap was under 0.2 eV.\nThreshold shift from the blank: −0.05 ± 0.08 V. Single cells scatter by 0.86 V, with quartiles of −0.49, +0.02 and +0.46 V.\nThat is a dipole of −0.03 ± 0.06 D for each added cation, counted positive where the hafnia's side is positive.\nFrom the stack with no layer, the shift would be +0.18 ± 0.08 V. At this dose that zero came nearer the measurements, on the three elements that were compared. The two zeros give opposite signs here.\nFormal ionic charges on the same atoms, with no electronic screening, would give −0.31 ± 0.35 V from the blank.\nIn 4 of the cells, HSE06 at fixed atoms moves the shift by +0.01 ± 0.02 V. That isn't included.\nNo measured shift was compared for Lu.\nNo measured shift was compared for Nb.\nLu: effective coordination number 5.0, with Lu–O bonds of 2.19 Å. Of its oxygens, 45% also bind Si and 61% Hf. Its depths have a standard deviation of 1.5 Å.\nNb: effective coordination number 4.5, with Nb–O bonds of 1.91 Å. Of its oxygens, 29% also bind Si and 64% Hf. Its depths have a standard deviation of 1.5 Å.\nAgainst the stack with no layer, Si–O–Si bridges change by −1.6 ± 0.2 a cell, and oxygens on just one Si by +3.4 ± 0.4. Against the blank, whose HfO₂ itself opens about two bridges, they change by −0.1 ± 0.2 and +0.3 ± 0.4.\nThickness added to the stack with no layer: +1.47 ± 0.02 Å. The melt was held 1.43 Å taller, by an assumed 39.5 Å³ for each added cation with its oxygen, so this thickness mostly repeats an input.\nGap of the whole slab: 4.54 ± 0.04 eV, against 5.13 in the blank. It is r²SCAN's mean of 3.39 eV, plus the 1.15 eV that HSE06 adds in 4 of the cells.\nIn r²SCAN the highest filled state lies 93% on O, with 33% in the two unmelted outer layers. In r²SCAN the lowest empty state lies 56% on Nb, 33% on O, 9% on Hf, with 5% in the two unmelted outer layers. A state's shares are as our DFT code divides it among the atoms, and another division would give other shares.\nEnergy to take in a cation from Lu₂O₃ (space group 206, relaxed in r²SCAN in VASP) and Nb₂O₅ (space group 15, relaxed in r²SCAN in VASP): +0.08 ± 0.07 eV. It includes what the fast quench leaves in the glass.\nThe blank's layer has as many cations as this one. What HSE06 adds to the blank is taken from a blank with eight. No cell was tested for whether bonds still join the silica to the hafnia.\nr²SCAN's root mean square force on the melted atoms was 0.18 eV/Å before it relaxed them. The largest force left in a cell has a median of 0.10 eV/Å, and is at most 1.35.", "run_times": ["melt and quench of 2 cells with the learned potential PET-MAD, 64 runs (156 atoms): 2,317 to 8,830 s each on 4 vCPUs (AMD EPYC, Intel Xeon).", "r²SCAN relaxation in our DFT code, 128 runs (156 atoms): 82 to 700 s each on 16 vCPUs (AMD EPYC, Intel Xeon).", "HSE06 single point in our DFT code, 4 runs (156 atoms): 394 to 645 s each on 16 vCPUs (AMD EPYC, Intel Xeon)."]}